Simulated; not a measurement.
{"series": "Core levels after adsorption of compounds of Al on Ir(111), with a quarter layer of O in fcc hollows (2×2)", "what_changes": "the ligands", "about": "These values are gathered from the members' own records, and the series may have further members that aren't given here. A pair of members is compared in the methods that have both. The methods disagree on it if two put it in opposite orders, each by more than any stated margin, and it's otherwise too close to tell if one is within that margin. Signs are counted likewise. A percentage is null where the mean size is within the margin. Agreement between methods doesn't show that they're right.", "quantities": [{"quantity": "Al 2p3/2 binding energy from the Fermi level, in eV", "methods_and_checks": ["Plane-wave PAW DFT in VASP 6.6.1, as the difference of total energies with and without a core hole, corrected on a surface for the hole's periodic images. Each functional takes the same structure, which r²SCAN+rVV10 in our DFT code relaxed, mostly from a learned potential's proposal. Each element's binding energies are tied to one measured line, so the functionals' agreement on their size shows little, and it's their changes between members that test them. The runs have a frozen core, and on our test molecules r²SCAN's 2p shifts of Al, Si, P and S were on average 6 to 7% larger than all-electron PySCF's, by up to 0.6 eV, and some metals' were off by as large a share or more. A small shift whose initial- and final-state parts nearly cancel can be off by a larger one. A member with unlike atoms of an element gives the sort that its note names. Unless the quantity names an element, that atom can be of another element from one member to the next, as the one that binds comes first. Outside metals each face has its own zero, its vacuum level, so a change of binding energy between faces includes that of their potentials, and spectra wouldn't show it as it stands. Members can differ in their site and coverage, and their own records have the known errors."], "members": [{"member": "AlCl3", "note": "2p3/2 of Al in AlCl3, bonded to 3 Cl, and to O of the surface; its sort is unchecked against measurements", "r²SCAN": 74.09, "RPBE": 74.07, "PBEsol": 73.9}, {"member": "AlMeCl2", "note": "2p3/2 of Al in AlMeCl2, bonded to C and 2 Cl, and to O of the surface; its sort is unchecked against measurements", "r²SCAN": 73.38, "RPBE": 73.43, "PBEsol": 73.28}, {"member": "AlMe2Cl", "note": "2p3/2 of Al in AlMe2Cl, bonded to 2 C and Cl, and to O of the surface; its sort is unchecked against measurements", "r²SCAN": 72.58, "RPBE": 72.67, "PBEsol": 72.52}, {"member": "AlH3(NMe3)", "note": "2p3/2 of Al in AlH3(NMe3), bonded to 3 H and N; its sort is unchecked against measurements", "r²SCAN": 71.91, "RPBE": 72.12, "PBEsol": 71.91}, {"member": "AlMe2(OiPr)", "note": "2p3/2 of Al in AlMe2(OiPr), bonded to O and 2 C, and to O of the surface; its sort is unchecked against measurements", "r²SCAN": 72.33, "RPBE": 72.46, "PBEsol": 72.31}, {"member": "AlEt3", "note": "2p3/2 of Al in AlEt3, bonded to 3 C, and to O of the surface; its sort is unchecked against measurements", "r²SCAN": 71.52, "RPBE": 71.62, "PBEsol": 71.55}, {"member": "Al(NMe2)3", "note": "2p3/2 of Al in Al(NMe2)3, bonded to 3 N, and to O of the surface; its sort is unchecked against measurements", "r²SCAN": 73.17, "RPBE": 73.25, "PBEsol": 73.12}], "agreement": {"margin": 0.1, "all methods": {"on_each_member's_sign": {"agree": 7, "disagree": 0}, "on_each_pair's_order": {"agree": 21, "disagree": 0}}, "RPBE against r²SCAN": {"on_each_member's_sign": {"agree": 7, "disagree": 0}, "on_each_pair's_order": {"agree": 21, "disagree": 0}, "mean_difference": 0.0914, "mean_absolute_difference_as_percent_of_the_mean_size": 0.1, "mean_absolute_difference_in_changes_between_members_as_percent_of_their_mean_size": 7.6}, "PBEsol against r²SCAN": {"on_each_member's_sign": {"agree": 7, "disagree": 0}, "on_each_pair's_order": {"agree": 21, "disagree": 0}, "mean_difference": -0.0557, "mean_absolute_difference_as_percent_of_the_mean_size": 0.1, "mean_absolute_difference_in_changes_between_members_as_percent_of_their_mean_size": 7.8}}}, {"quantity": "shift of the named atom's line from the free molecule's, in eV", "methods_and_checks": ["Plane-wave PAW DFT in VASP 6.6.1, as the difference of total energies with and without a core hole, corrected on a surface for the hole's periodic images. Each functional takes the same structure, which r²SCAN+rVV10 in our DFT code relaxed, mostly from a learned potential's proposal. Each element's binding energies are tied to one measured line, so the functionals' agreement on their size shows little, and it's their changes between members that test them. The runs have a frozen core, and on our test molecules r²SCAN's 2p shifts of Al, Si, P and S were on average 6 to 7% larger than all-electron PySCF's, by up to 0.6 eV, and some metals' were off by as large a share or more. A small shift whose initial- and final-state parts nearly cancel can be off by a larger one. A member with unlike atoms of an element gives the sort that its note names. Unless the quantity names an element, that atom can be of another element from one member to the next, as the one that binds comes first. Outside metals each face has its own zero, its vacuum level, so a change of binding energy between faces includes that of their potentials, and spectra wouldn't show it as it stands. Members can differ in their site and coverage, and their own records have the known errors."], "members": [{"member": "AlCl3", "note": "2p3/2 of Al in AlCl3, bonded to 3 Cl, and to O of the surface; counted from free AlCl3's Al bonded to 3 Cl; its sort is unchecked against measurements", "r²SCAN": -2.84, "RPBE": -2.85, "PBEsol": -2.77}, {"member": "AlMeCl2", "note": "2p3/2 of Al in AlMeCl2, bonded to C and 2 Cl, and to O of the surface; counted from free AlMeCl2's Al bonded to C and 2 Cl; its sort is unchecked against measurements", "r²SCAN": -2.45, "RPBE": -2.46, "PBEsol": -2.37}, {"member": "AlMe2Cl", "note": "2p3/2 of Al in AlMe2Cl, bonded to 2 C and Cl, and to O of the surface; counted from free AlMe2Cl's Al bonded to 2 C and Cl; its sort is unchecked against measurements", "r²SCAN": -2.17, "RPBE": -2.2, "PBEsol": -2.11}, {"member": "AlH3(NMe3)", "note": "2p3/2 of Al in AlH3(NMe3), bonded to 3 H and N; counted from free AlH3(NMe3)'s Al bonded to 3 H and N; its sort is unchecked against measurements", "r²SCAN": -0.86, "RPBE": -0.86, "PBEsol": -0.78}, {"member": "AlMe2(OiPr)", "note": "2p3/2 of Al in AlMe2(OiPr), bonded to O and 2 C, and to O of the surface; counted from free AlMe2(OiPr)'s Al bonded to O and 2 C; its sort is unchecked against measurements", "r²SCAN": -1.4, "RPBE": -1.41, "PBEsol": -1.33}, {"member": "AlEt3", "note": "2p3/2 of Al in AlEt3, bonded to 3 C, and to O of the surface; counted from free AlEt3's Al bonded to 3 C; its sort is unchecked against measurements", "r²SCAN": -1.67, "RPBE": -1.75, "PBEsol": -1.59}, {"member": "Al(NMe2)3", "note": "2p3/2 of Al in Al(NMe2)3, bonded to 3 N, and to O of the surface; counted from free Al(NMe2)3's Al bonded to 3 N; its sort is unchecked against measurements", "r²SCAN": 0.21, "RPBE": 0.13, "PBEsol": 0.3}], "agreement": {"margin": 0.1, "all methods": {"on_each_member's_sign": {"agree": 7, "disagree": 0}, "on_each_pair's_order": {"agree": 21, "disagree": 0}}, "RPBE against r²SCAN": {"on_each_member's_sign": {"agree": 7, "disagree": 0}, "on_each_pair's_order": {"agree": 21, "disagree": 0}, "mean_difference": -0.0314, "mean_absolute_difference_as_percent_of_the_mean_size": 1.9, "mean_absolute_difference_in_changes_between_members_as_percent_of_their_mean_size": 3.1}, "PBEsol against r²SCAN": {"on_each_member's_sign": {"agree": 7, "disagree": 0}, "on_each_pair's_order": {"agree": 21, "disagree": 0}, "mean_difference": 0.0757, "mean_absolute_difference_as_percent_of_the_mean_size": 4.6, "mean_absolute_difference_in_changes_between_members_as_percent_of_their_mean_size": 0.9}}}, {"quantity": "Cl 2p3/2 binding energy from the Fermi level, in eV", "methods_and_checks": ["Plane-wave PAW DFT in VASP 6.6.1, as the difference of total energies with and without a core hole, corrected on a surface for the hole's periodic images. Each functional takes the same structure, which r²SCAN+rVV10 in our DFT code relaxed, mostly from a learned potential's proposal. Each element's binding energies are tied to one measured line, so the functionals' agreement on their size shows little, and it's their changes between members that test them. The runs have a frozen core, and on our test molecules r²SCAN's 2p shifts of Al, Si, P and S were on average 6 to 7% larger than all-electron PySCF's, by up to 0.6 eV, and some metals' were off by as large a share or more. A small shift whose initial- and final-state parts nearly cancel can be off by a larger one. A member with unlike atoms of an element gives the sort that its note names. Unless the quantity names an element, that atom can be of another element from one member to the next, as the one that binds comes first. Outside metals each face has its own zero, its vacuum level, so a change of binding energy between faces includes that of their potentials, and spectra wouldn't show it as it stands. Members can differ in their site and coverage, and their own records have the known errors."], "members": [{"member": "AlCl3", "note": "2p3/2 of Cl in AlCl3, bonded to Al, and to Ir of the surface; its sort is unchecked against measurements", "r²SCAN": 198.49, "RPBE": 198.57, "PBEsol": 198.57}, {"member": "AlMeCl2", "note": "2p3/2 of Cl in AlMeCl2, bonded to Al, and to Ir of the surface; its sort is unchecked against measurements", "r²SCAN": 198.37, "RPBE": 198.46, "PBEsol": 198.45}, {"member": "AlMe2Cl", "note": "2p3/2 of Cl in AlMe2Cl, bonded to Al, and to Ir of the surface; its sort is unchecked against measurements", "r²SCAN": 198.17, "RPBE": 198.26, "PBEsol": 198.26}], "agreement": {"margin": 0.1, "all methods": {"on_each_member's_sign": {"agree": 3, "disagree": 0}, "on_each_pair's_order": {"agree": 3, "disagree": 0}}, "RPBE against r²SCAN": {"on_each_member's_sign": {"agree": 3, "disagree": 0}, "on_each_pair's_order": {"agree": 3, "disagree": 0}, "mean_difference": 0.0867, "mean_absolute_difference_as_percent_of_the_mean_size": 0.0, "mean_absolute_difference_in_changes_between_members_as_percent_of_their_mean_size": 3.1}, "PBEsol against r²SCAN": {"on_each_member's_sign": {"agree": 3, "disagree": 0}, "on_each_pair's_order": {"agree": 3, "disagree": 0}, "mean_difference": 0.0833, "mean_absolute_difference_as_percent_of_the_mean_size": 0.0, "mean_absolute_difference_in_changes_between_members_as_percent_of_their_mean_size": 3.1}}}, {"quantity": "shift from the substrate's own line, of a surface atom that the species has changed, in eV", "methods_and_checks": ["Plane-wave PAW DFT in VASP 6.6.1, as the difference of total energies with and without a core hole, corrected on a surface for the hole's periodic images. Each functional takes the same structure, which r²SCAN+rVV10 in our DFT code relaxed, mostly from a learned potential's proposal. Each element's binding energies are tied to one measured line, so the functionals' agreement on their size shows little, and it's their changes between members that test them. The runs have a frozen core, and on our test molecules r²SCAN's 2p shifts of Al, Si, P and S were on average 6 to 7% larger than all-electron PySCF's, by up to 0.6 eV, and some metals' were off by as large a share or more. A small shift whose initial- and final-state parts nearly cancel can be off by a larger one. A member with unlike atoms of an element gives the sort that its note names. Unless the quantity names an element, that atom can be of another element from one member to the next, as the one that binds comes first. Outside metals each face has its own zero, its vacuum level, so a change of binding energy between faces includes that of their potentials, and spectra wouldn't show it as it stands. Members can differ in their site and coverage, and their own records have the known errors."], "members": [{"member": "AlCl3", "note": "4f7/2 of surface Ir bonded to 9 Ir, and to Cl of the species; its sort is unchecked against measurements", "r²SCAN": -0.37, "RPBE": -0.37, "PBEsol": -0.35}, {"member": "AlMeCl2", "note": "4f7/2 of surface Ir bonded to 9 Ir, and to Cl of the species; its sort is unchecked against measurements", "r²SCAN": -0.37, "RPBE": -0.36, "PBEsol": -0.34}, {"member": "AlMe2Cl", "note": "4f7/2 of surface Ir bonded to 9 Ir, and to Cl of the species; its sort is unchecked against measurements", "r²SCAN": -0.35, "RPBE": -0.34, "PBEsol": -0.32}, {"member": "AlH3(NMe3)", "note": "4f7/2 of surface Ir bonded to H and 9 Ir; its sort is unchecked against measurements", "r²SCAN": -0.62, "RPBE": -0.61, "PBEsol": -0.58}, {"member": "AlMe2(OiPr)", "note": "4f7/2 of surface Ir bonded to 9 Ir, and to O of the species; its sort is unchecked against measurements", "r²SCAN": -0.27, "RPBE": -0.27, "PBEsol": -0.25}, {"member": "AlEt3", "note": "4f7/2 of surface Ir bonded to H and 9 Ir; its sort is unchecked against measurements", "r²SCAN": -0.56, "RPBE": -0.55, "PBEsol": -0.53}, {"member": "Al(NMe2)3", "note": "4f7/2 of surface Ir bonded to H and 9 Ir; its sort is unchecked against measurements", "r²SCAN": -0.47, "RPBE": -0.47, "PBEsol": -0.45}], "agreement": {"margin": 0.1, "all methods": {"on_each_member's_sign": {"agree": 7, "disagree": 0}, "on_each_pair's_order": {"agree": 11, "disagree": 0, "too_close_to_tell": 10}}, "RPBE against r²SCAN": {"on_each_member's_sign": {"agree": 7, "disagree": 0}, "on_each_pair's_order": {"agree": 11, "disagree": 0, "too_close_to_tell": 10}, "mean_difference": 0.00571, "mean_absolute_difference_as_percent_of_the_mean_size": 1.3, "mean_absolute_difference_in_changes_between_members_as_percent_of_their_mean_size": 3.8}, "PBEsol against r²SCAN": {"on_each_member's_sign": {"agree": 7, "disagree": 0}, "on_each_pair's_order": {"agree": 11, "disagree": 0, "too_close_to_tell": 10}, "mean_difference": 0.0271, "mean_absolute_difference_as_percent_of_the_mean_size": 6.3, "mean_absolute_difference_in_changes_between_members_as_percent_of_their_mean_size": 5.7}}}, {"quantity": "C 1s binding energy from the Fermi level, in eV", "methods_and_checks": ["Plane-wave PAW DFT in VASP 6.6.1, as the difference of total energies with and without a core hole, corrected on a surface for the hole's periodic images. Each functional takes the same structure, which r²SCAN+rVV10 in our DFT code relaxed, mostly from a learned potential's proposal. Each element's binding energies are tied to one measured line, so the functionals' agreement on their size shows little, and it's their changes between members that test them. The runs have a frozen core, and on our test molecules r²SCAN's 2p shifts of Al, Si, P and S were on average 6 to 7% larger than all-electron PySCF's, by up to 0.6 eV, and some metals' were off by as large a share or more. A small shift whose initial- and final-state parts nearly cancel can be off by a larger one. A member with unlike atoms of an element gives the sort that its note names. Unless the quantity names an element, that atom can be of another element from one member to the next, as the one that binds comes first. Outside metals each face has its own zero, its vacuum level, so a change of binding energy between faces includes that of their potentials, and spectra wouldn't show it as it stands. Members can differ in their site and coverage, and their own records have the known errors."], "members": [{"member": "AlMeCl2", "note": "1s of C in AlMeCl2, bonded to 3 H and Al; its sort is unchecked against measurements", "r²SCAN": 282.72, "RPBE": 282.94, "PBEsol": 282.87}, {"member": "AlMe2Cl", "note": "1s of C in AlMe2Cl, bonded to 3 H and Al; its sort is unchecked against measurements", "r²SCAN": 282.44, "RPBE": 282.63, "PBEsol": 282.56}, {"member": "AlH3(NMe3)", "note": "1s of C in AlH3(NMe3), bonded to 3 H and N; the mean of 2 at 284.87 and 1 at 284.33 in r²SCAN; its sort is unchecked against measurements", "r²SCAN": 284.69, "RPBE": 284.78, "PBEsol": 284.68}, {"member": "AlMe2(OiPr)", "note": "1s of C in AlMe2(OiPr), bonded to H, O and 2 C; its sort is unchecked against measurements", "r²SCAN": 285.19, "RPBE": 285.25, "PBEsol": 285.26}, {"member": "AlEt3", "note": "1s of C in AlEt3, bonded to 2 H, C and Al; its sort is unchecked against measurements", "r²SCAN": 282.54, "RPBE": 282.66, "PBEsol": 282.72}, {"member": "Al(NMe2)3", "note": "1s of C in Al(NMe2)3, bonded to 3 H and N; the mean of 3 at 285.33 and 3 at 284.71 in r²SCAN; its sort is unchecked against measurements", "r²SCAN": 285.02, "RPBE": 285.05, "PBEsol": 285.04}], "agreement": {"margin": 0.1, "all methods": {"on_each_member's_sign": {"agree": 6, "disagree": 0}, "on_each_pair's_order": {"agree": 14, "disagree": 0, "too_close_to_tell": 1}}, "RPBE against r²SCAN": {"on_each_member's_sign": {"agree": 6, "disagree": 0}, "on_each_pair's_order": {"agree": 14, "disagree": 0, "too_close_to_tell": 1}, "mean_difference": 0.118, "mean_absolute_difference_as_percent_of_the_mean_size": 0.0, "mean_absolute_difference_in_changes_between_members_as_percent_of_their_mean_size": 5.9}, "PBEsol against r²SCAN": {"on_each_member's_sign": {"agree": 6, "disagree": 0}, "on_each_pair's_order": {"agree": 14, "disagree": 0, "too_close_to_tell": 1}, "mean_difference": 0.0883, "mean_absolute_difference_as_percent_of_the_mean_size": 0.0, "mean_absolute_difference_in_changes_between_members_as_percent_of_their_mean_size": 6.0}}}, {"quantity": "N 1s binding energy from the Fermi level, in eV", "methods_and_checks": ["Plane-wave PAW DFT in VASP 6.6.1, as the difference of total energies with and without a core hole, corrected on a surface for the hole's periodic images. Each functional takes the same structure, which r²SCAN+rVV10 in our DFT code relaxed, mostly from a learned potential's proposal. Each element's binding energies are tied to one measured line, so the functionals' agreement on their size shows little, and it's their changes between members that test them. The runs have a frozen core, and on our test molecules r²SCAN's 2p shifts of Al, Si, P and S were on average 6 to 7% larger than all-electron PySCF's, by up to 0.6 eV, and some metals' were off by as large a share or more. A small shift whose initial- and final-state parts nearly cancel can be off by a larger one. A member with unlike atoms of an element gives the sort that its note names. Unless the quantity names an element, that atom can be of another element from one member to the next, as the one that binds comes first. Outside metals each face has its own zero, its vacuum level, so a change of binding energy between faces includes that of their potentials, and spectra wouldn't show it as it stands. Members can differ in their site and coverage, and their own records have the known errors."], "members": [{"member": "AlH3(NMe3)", "note": "1s of N in AlH3(NMe3), bonded to 3 C and Al; its sort is unchecked against measurements", "r²SCAN": 399.33, "RPBE": 399.45, "PBEsol": 399.49}, {"member": "Al(NMe2)3", "note": "1s of N in Al(NMe2)3, bonded to 2 C and Al; its sort is unchecked against measurements", "r²SCAN": 397.69, "RPBE": 397.75, "PBEsol": 397.89}], "agreement": {"margin": 0.1, "all methods": {"on_each_member's_sign": {"agree": 2, "disagree": 0}, "on_each_pair's_order": {"agree": 1, "disagree": 0}}, "RPBE against r²SCAN": {"on_each_member's_sign": {"agree": 2, "disagree": 0}, "on_each_pair's_order": {"agree": 1, "disagree": 0}, "mean_difference": 0.09, "mean_absolute_difference_as_percent_of_the_mean_size": 0.0, "mean_absolute_difference_in_changes_between_members_as_percent_of_their_mean_size": 3.7}, "PBEsol against r²SCAN": {"on_each_member's_sign": {"agree": 2, "disagree": 0}, "on_each_pair's_order": {"agree": 1, "disagree": 0}, "mean_difference": 0.18, "mean_absolute_difference_as_percent_of_the_mean_size": 0.0, "mean_absolute_difference_in_changes_between_members_as_percent_of_their_mean_size": 2.4}}}]}